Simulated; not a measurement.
{"formula": "Sc4NiPt3", "space_group": "Pmmm", "property": "electric field gradients and quadrupole couplings", "method": {"name": "r²SCAN", "program": "our DFT code", "known_error": "These runs use's own PAW data, which differ from the ground state's."}, "notes": ["The gradients are for atoms at rest. Vzz is the tensor's principal value of largest size. A coupling is the size of eQVzz/h, for the isotope's tabulated quadrupole moment Q (Stone, IAEA, INDC(NDS)-0833, 2021). A site's number counts its element's sites in the structure's order.", "Spin–orbit coupling is left out, which can move the gradients at and beside Pt. In our tests it moved some heavy elements' by next to nothing, and Bi's in Bi₂Se₃ by over half."], "caution": "Some of these results are doubtful; see the notes after them.", "structure": {"cell": {"a": 3.27, "b": 4.593, "c": 9.179}, "sites": [["Sc", "1a", 0, 0, 0], ["Sc", "1c", 0, 0, 0.5], ["Sc", "2r", 0, 0.5, 0.2426], ["Ni", "1f", 0.5, 0.5, 0], ["Pt", "1h", 0.5, 0.5, 0.5], ["Pt", "2s", 0.5, 0, 0.2478]], "relaxed_in": "r²SCAN", "starting_structure": "a calculated one from the Alexandria database"}, "values": {"sites": {"Sc1": {"Vzz_1e21_V_per_m2": 1.24, "asymmetry": 0.98, "isotope": "45Sc", "quadrupole_coupling_size_MHz": 6.6, "highest_NQR_line_MHz": 1.27}, "Sc2": {"Vzz_1e21_V_per_m2": 0.31, "asymmetry": 0.47, "isotope": "45Sc", "quadrupole_coupling_size_MHz": 1.67, "highest_NQR_line_MHz": 0.35}, "Sc3": {"Vzz_1e21_V_per_m2": 0.58, "asymmetry": 0.67, "isotope": "45Sc", "quadrupole_coupling_size_MHz": 3.1, "highest_NQR_line_MHz": 0.632}, "Ni": {"Vzz_1e21_V_per_m2": 0.68, "asymmetry": 0.33, "isotope": "61Ni", "quadrupole_coupling_size_MHz": 2.66, "highest_NQR_line_MHz": 1.36}, "Pt1": {"Vzz_1e21_V_per_m2": -3.15, "asymmetry": 0.46, "Vzz_axis": "along c"}, "Pt2": {"Vzz_1e21_V_per_m2": 2.94, "asymmetry": 0.11, "Vzz_axis": "along a"}}}, "ground_state": {"method": "r²SCAN", "program": "our DFT code", "energy_above_hull_meV_per_atom": 13, "magnetic_order": "none"}, "notes_on_the_results": {"notes": ["At Pt1, a coarser mesh of k-points changes the gradient by 12%.", "At Pt2, a coarser mesh of k-points changes the gradient by 21%.", "By Löwdin's projections in our DFT code, Pt1's d orbitals hold 9.05 electrons, and dxy + dx²−y² − (dxz + dyz)/2 − dz² is 0.00, with z along the axis of Vzz; Pt2's d orbitals hold 9.03 electrons, and dxy + dx²−y² − (dxz + dyz)/2 − dz² is −0.01, with z along the axis of Vzz. These counts move charge from anions to cations, so they compare only between sites with like neighbours, and to about 0.03 electron. A positive imbalance makes Vzz more positive, but uneven p orbitals, which aren't counted, often outweigh it.", "The gradient at Pt1 and Pt2 is what is left of large parts that cancel.", "The gradient at Ni is less sure than the known error says. In our repeats of gradients over 0.3 × 10²¹ V/m² that passed our other checks, our DFT code's and VASP's sizes differed by over a quarter at 17 of 48 sites of Ni, against 4% of the sites of most other elements.", "At Sc1, Sc2, Sc3 and Ni, a coarser mesh of k-points may change the gradient by up to a quarter, or by 0.04 × 10²¹ V/m² where it is small.", "We haven't compared a gradient at Pt1 and Pt2 with measurement, so the known error doesn't cover it.", "Where the asymmetry is near 1, Vzz's sign and axis say little.", "The remaining notes are on the crystal's structure and ground state.", "Another structure of this formula, one built by analogy with a form of LiSc₄Pt₃, in space group I4/mmm, lies 10 meV per atom below the crystal."]}, "run_times": {"this_property": ["Our DFT code, r²SCAN single point with electric field gradients (8 atoms, 2,808 k-points): 1.9 min on 4 vCPUs (Intel Xeon).", "Our DFT code, r²SCAN single point with electric field gradients on a coarser k-mesh as a check (8 atoms, 1,300 k-points): 51 s on 4 vCPUs (Intel Xeon).", "Our DFT code, r²SCAN single point (8 atoms, 616 k-points): 34 s on 4 vCPUs (AMD EPYC).", "Together these used 13 vCPU-minutes."]}}